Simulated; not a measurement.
{"formula": "LiSnSbCl6", "space_group": "P312", "property": "Bader charges", "method": {"name": "r²SCAN+rVV10, with Bader's analysis of the density", "program": "our DFT code", "known_error": "In our tests on over 100 crystals, our DFT code's and VASP's mean charges of an element differed by 0.01 e in the median, and by about 0.3 e at most, in perchlorates, where our DFT code's match a calculation with all the electrons."}, "notes": ["A Bader charge is not an oxidation state: in a salt it's usually smaller, and in an alloy it also counts how the atoms share the space.", "Our own script averages the atoms' charges, and gives any maximum of the density on a bond between two like atoms of a non-metal or metalloid to those atoms.", "The values leave out spin–orbit coupling.", "The remaining notes are on the crystal's structure and ground state.", "The gap of a halide in r²SCAN+rVV10 is typically 25 to 35% too narrow, by our tests.", "With spin–orbit coupling a gap in r²SCAN+rVV10 is usually too narrow, so it needn't be nearer the real one than the gap without."], "values": {"mean_charges_e": {"Li": 0.91, "Sn": 1.39, "Sb": 1.71, "Cl": -0.67}, "mean_basin_volumes_Å3": {"Li": 3.7, "Sn": 22.3, "Sb": 18.5, "Cl": 31.5}}, "structure": {"cell": {"a": 6.624, "c": 6.169}, "sites": [["Li", "1a", 0, 0, 0], ["Sn", "1d", "1/3", "2/3", 0.5], ["Sb", "1e", "2/3", "1/3", 0], ["Cl", "6l", 0.3223, 0.0145, 0.2407]], "relaxed_in": "r²SCAN+rVV10", "starting_structure": "a calculated one from the Alexandria database"}, "ground_state": {"method": "r²SCAN+rVV10", "program": "our DFT code", "energy_above_hull_meV_per_atom": 53, "magnetic_order": "none"}, "run_times": {"this_property": ["Our DFT code, r²SCAN+rVV10 single point with Bader charges (9 atoms, 192 k-points): 34 s on 4 vCPUs (Intel Xeon)."]}}